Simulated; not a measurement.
{"material": "amorphous LaAlO₃", "defect": "Zr in place of Al", "method": "These results are calculated by density functional theory, in the hybrid HSE06 unless a key names another functional. The film is modelled by 6 periodic cells, with no surface, which were chosen from 8 for a low energy and a wide gap. First the learned potential PET-MAD-S 1.6 quenched them from the melt at about 60 K/ps, with springs to keep hot anions from pairing. r²SCAN then aged each by keeping whichever of over 100 local disturbances lowered it, and r²SCAN+rVV10 relaxed it to zero stress. Plain r²SCAN then relaxed its atoms once more. Each site is a random Al atom of a cell. The film only relaxes about the defect, and isn't melted or annealed with it, so an impurity that was there during growth may be bonded otherwise. Our plane-wave PAW DFT code relaxed each charge at fixed volume and spin, first in r²SCAN (500 eV) from distorted starts and from the neighbouring charges' structures, and then in HSE06 (450 eV) from the best of those, at the k-point (¼, ¼, ¼), with Γ too for the band edges. Spin–orbit coupling and zero-point motion are left out. Charged cells have Kumagai and Oba's correction, and vertical levels that of Gake et al., both in our own code, with the film's dielectric constants from perturbation theory in r²SCAN, at Γ in one to three of its cells.", "known_error": "In our tests, mostly on vacancies, H and main-group guests in oxides and nitrides, a site's thermodynamic level in HSE06 moved by 0.05 eV in VASP at the same structures (root mean square), by 0.2 in a cell four times as large, and by 0.2 with 60% more starts, which moved a mean of six sites by 0.1. Most hardly moved, and a few by 1 eV or more. Those starts moved HSE06's vertical levels by 0.4 eV, and formation energies in both HSE06 and r²SCAN by 0.2, apart from two sites in Si₃N₄. Where we compared them, HSE06's gaps of such cells lay from about 1.5 eV under measured ones (SiO₂ and AlN) to about 1 over (Nb₂O₅), so whether a level near an edge is in a real film's gap isn't settled.", "check_against_measurements": "In HSE06, eleven vertical levels in amorphous oxides were 0.9 eV from measured absorption, photoemission and detrapping energies (root mean square), which misses our bar of 0.6, though an absorption also has the attraction that these leave out. The error in a change was 1.2 eV, against 2.1 for predicting none. HSE06's thermodynamic levels in two silicate glasses failed against redox potentials in melts: under 80% of pairs were in order, and changes were worse than predicting none. A melt compensates each charge and these cells don't, and the errors follow the defect's charge, by about 1 eV for each unit.", "definitions": "A level is the Fermi level at which two relaxed charges are equal in energy, whatever barrier lies between them. A vertical level keeps the atoms of its first charge, and has no attraction between electron and hole. Each method's edges are its own highest filled and lowest empty levels of the same cell with nothing added. They can be tail states, and they and the film's own traps can lie on the miscoordinated atoms that a fast quench leaves. U is the level at which a charge gains an electron less that at which it loses one. It is given only at sites where every carrier is on or beside the defect, and the spin on the Zr changes in both steps with no bond between anions made or broken, so its mean needn't be the difference of the mean levels. A carrier counts as spread if under about half of it lies in a sphere of 15 atoms' volume. So small a cell can't hold a shallow, hydrogen-like state. A state with no unpaired electron is spin-restricted. Each method has its own state of each charge, which is the lowest that it found, except that one with a spread carrier has to be 0.7 eV lower to count, and one with a carrier trapped elsewhere 0.5 eV. Charges that weren't tried can be lower, as the film itself can trap further carriers. A bond is any contact within 0.45 Å of the covalent radii's sum that no third atom bridges at over 80°. Formation energies have the Fermi level at the method's own valence edge, and exchange atoms with ω-Zr and fcc Al. They leave out what the glass itself gained, where undoing the defect shows a gain. If the Zr held all the change, its formal valence would be the charge plus 3. An atom's spin or share is that in its Voronoi cell.", "charges_tried": ["+1", "0", "−1"], "site": "5 of 6", "place_angstrom": [2.89, 8.77, 4.11], "bonds_of_the_Al_that_was_there_in_r2scan": "O at 1.74, O at 1.74, O at 1.75, O at 1.77 Å", "the_host_cells_atoms_by_number_of_bonds_in_r2scan": {"Al": {"4": 17, "5": 4}, "La": {"5": 2, "6": 3, "7": 13, "8": 3}, "O": {"3": 23, "4": 38, "5": 2}}, "structure_before_relaxing_made_from_the_r2scan_host": {"lattice_angstrom": [[12.096, -0.073, 0.108], [-0.079, 11.02, -0.047], [0.104, -0.046, 11.244]], "positions_angstrom": {"Al1": [0.77, 8.32, 5.55], "Al2": [4.6, 5.72, 1.09], "Al3": [5.71, 1.34, 2.55], "Al4": [9.34, 0.6, 2.74], "Al5": [5.94, 9.63, 8.11], "Al6": [11.64, 0.06, 6.78], "Al7": [9.26, 5.46, 4.61], "Al8": [7.1, 4.08, 8.03], "Al9": [11.42, 5.72, 6.35], "Al10": [1.93, 6.3, 7.54], "Al11": [6.08, 7.78, 10.46], "Al12": [5.08, 6.49, 6.6], "Al13": [11.59, 6.5, 3.32], "Al14": [3.02, 8.82, 7.15], "Al15": [7.51, 5.33, 10.33], "Al16": [8.92, 10.6, 7.87], "Al17": [7.37, 9.77, 1.69], "Al18": [12.08, 1.27, 9.54], "Al19": [9.85, -0.16, 10.96], "Al20": [2.77, 9.16, 10.23], "La21": [2.31, 1.0, 4.18], "La22": [10.64, 4.57, 9.66], "La23": [2.7, 2.01, 0.45], "La24": [9.86, 9.1, 4.39], "La25": [9.48, 7.28, 0.85], "La26": [8.74, 2.22, 5.39], "La27": [1.43, 6.04, 11.43], "La28": [11.6, 3.18, 2.11], "La29": [7.63, 3.83, 2.19], "La30": [2.76, 5.39, 3.71], "La31": [8.23, 7.25, 7.61], "La32": [3.66, 0.78, 8.26], "La33": [4.22, 4.38, 9.4], "La34": [6.47, 6.92, 3.92], "La35": [6.75, 1.45, 10.27], "La36": [4.19, 9.48, 1.5], "La37": [0.3, 10.07, 1.31], "La38": [5.9, 10.49, 5.09], "La39": [1.32, 3.11, 7.17], "La40": [5.02, 3.24, 5.57], "La41": [11.62, 8.39, 9.1], "O42": [11.49, 2.68, 8.63], "O43": [7.3, 10.29, 7.16], "O44": [4.6, 9.65, 7.0], "O45": [2.32, 9.49, 5.63], "O46": [11.35, 8.01, 2.48], "O47": [9.45, 2.34, 2.91], "O48": [8.75, 7.04, 5.16], "O49": [3.62, 3.14, 7.52], "O50": [7.16, 2.69, 7.01], "O51": [4.24, 8.27, 10.6], "O52": [6.11, 10.66, 2.53], "O53": [11.71, 9.58, 5.78], "O54": [2.76, 3.28, 4.66], "O55": [4.47, 2.16, 10.04], "O56": [4.62, 8.75, 3.91], "O57": [11.27, 0.91, 11.1], "O58": [-0.23, -0.1, 8.42], "O59": [3.54, 6.91, 1.84], "O60": [8.41, 5.06, 8.61], "O61": [12.29, 3.92, 11.41], "O62": [4.32, 0.97, 5.65], "O63": [11.53, 6.98, 5.07], "O64": [2.51, 9.65, 8.6], "O65": [7.77, 4.57, 4.43], "O66": [1.98, 5.44, 9.04], "O67": [6.65, 3.78, 9.73], "O68": [1.1, 1.65, 2.17], "O69": [12.77, 1.2, 6.09], "O70": [11.29, 6.51, 10.73], "O71": [5.56, -0.17, 9.3], "O72": [1.31, 8.35, 10.8], "O73": [10.83, -0.25, 2.89], "O74": [5.66, 6.04, -0.34], "O75": [2.19, 9.79, 2.88], "O76": [5.73, 5.24, 2.34], "O77": [1.04, 5.3, 6.37], "O78": [2.63, 10.62, 0.06], "O79": [8.4, 11.07, 4.15], "O80": [8.85, 0.26, 9.56], "O81": [6.43, 9.0, 0.47], "O82": [10.46, 9.27, 11.1], "O83": [8.1, 8.48, 2.64], "O84": [10.34, 4.51, 5.63], "O85": [10.87, 6.28, 7.9], "O86": [10.03, 5.63, 3.01], "O87": [1.72, 1.71, 9.43], "O88": [9.61, 9.0, 7.96], "O89": [6.29, 7.61, 6.07], "O90": [1.84, 7.41, 4.37], "O91": [8.64, 4.79, 0.24], "O92": [3.54, 7.05, 7.26], "O93": [5.81, 5.16, 7.52], "O94": [4.0, 1.18, 2.36], "O95": [3.38, 4.54, 0.5], "O96": [6.25, 8.08, 8.74], "O97": [9.91, 0.51, 6.69], "O98": [7.94, 7.06, 10.34], "O99": [1.18, 7.84, 7.22], "O100": [4.66, 5.67, 5.09], "O101": [8.62, 0.02, 1.17], "O102": [6.44, 2.14, 1.2], "O103": [12.73, 5.33, 2.68], "O104": [6.43, 2.05, 4.0], "Zr105": [2.89, 8.77, 4.11]}}, "gap_in_hse06_ev": 5.19, "gap_in_r2scan_ev": 4.09, "levels": [{"charges": "+1/0", "above_valence_edge_in_hse06_ev": 4.81, "below_conduction_edge_in_hse06_ev": 0.39, "above_valence_edge_in_r2scan_ev": 3.93}, {"charges": "0/−1", "above_valence_edge_in_hse06_ev": 4.97, "below_conduction_edge_in_hse06_ev": 0.23, "above_valence_edge_in_r2scan_ev": 4.12}], "vertical_levels": [{"from_charge": "0", "to_charge": "+1", "above_valence_edge_in_hse06_ev": 3.58, "below_conduction_edge_in_hse06_ev": 1.62}, {"from_charge": "−1", "to_charge": "0", "above_valence_edge_in_hse06_ev": 3.89, "below_conduction_edge_in_hse06_ev": 1.31}], "u_by_charge_in_hse06_ev": {"0": 0.16}, "states_in_hse06": [{"charge": "+1", "unpaired_electrons": 0, "lowest_of_the_charges_tried_at_fermi_levels": "below 4.81 eV", "formation_energy_in_r2scan_ev": -2.38, "correction_included_in_hse06_ev": 0.28, "bonds_of_the_added_Zr": "O at 1.95, O at 1.97, O at 2.04, O at 2.08, O at 2.12 Å", "unpaired_electrons_tried_in_either_method": [0], "starts": {"HSE06": 1, "r²SCAN": 8}, "largest_force_ev_per_angstrom": 0.035, "relaxed_positions_of_atoms_that_moved_over_0.15_angstrom": {"Al12": [4.96, 6.34, 6.45], "Al13": [11.8, 6.59, 3.4], "Al14": [3.17, 8.79, 7.05], "La23": [2.52, 2.2, 0.49], "La27": [1.33, 5.96, 11.33], "La28": [11.47, 3.38, 2.11], "La30": [2.55, 4.83, 3.59], "La32": [3.53, 0.69, 8.64], "La36": [4.32, 10.01, 1.21], "La37": [0.19, 9.95, 1.17], "La40": [5.0, 3.13, 5.67], "O45": [2.43, 9.06, 5.46], "O49": [3.69, 2.87, 7.66], "O52": [6.18, 10.81, 2.54], "O54": [2.73, 3.14, 5.0], "O55": [4.41, 2.18, 10.28], "O56": [4.93, 8.75, 3.71], "O59": [3.49, 6.88, 2.1], "O60": [8.26, 5.21, 8.62], "O62": [4.39, 0.87, 5.22], "O63": [11.36, 6.97, 5.16], "O64": [2.53, 9.45, 8.53], "O65": [7.84, 4.71, 4.37], "O68": [1.37, 2.53, 2.56], "O69": [12.9, 1.11, 6.17], "O73": [10.98, -0.13, 2.86], "O75": [2.27, 9.76, 2.61], "O76": [5.83, 5.36, 2.22], "O78": [2.55, 10.71, -0.19], "O89": [6.17, 7.5, 6.06], "O90": [1.43, 7.12, 4.14], "O93": [5.65, 5.05, 7.44], "O94": [4.0, 1.28, 2.23], "O98": [7.86, 7.09, 10.53], "O99": [1.01, 7.71, 7.2], "O100": [4.46, 5.58, 4.94], "O103": [12.71, 5.35, 2.5], "O104": [6.48, 2.26, 3.97], "Zr105": [3.02, 8.26, 3.58]}}, {"charge": "0", "unpaired_electrons": 1, "carriers": "on or beside the defect", "lowest_of_the_charges_tried_at_fermi_levels": "above 4.81 eV and below 4.97 eV", "formation_energy_in_r2scan_ev": 1.55, "bonds_of_the_added_Zr": "O at 2.00, O at 2.01, O at 2.06, O at 2.12, O at 2.28 Å", "atoms_with_most_spin": [{"atom": "Zr105", "spin": 0.5}, {"atom": "La30", "spin": 0.12, "from_the_added_atom_angstrom": 3.2, "bonds": "O at 2.25, O at 2.36, O at 2.38, O at 2.57, O at 2.65, O at 2.92, O at 3.18 Å"}], "other_minima": [{"uncorrected_energy_over_this_in_hse06_ev": -0.2, "unpaired_electrons": 1, "carriers": "some trapped elsewhere in the film"}], "unpaired_electrons_tried_in_either_method": [1], "starts": {"HSE06": 2, "r²SCAN": 9}, "largest_force_ev_per_angstrom": 0.045, "relaxed_positions_of_atoms_that_moved_over_0.15_angstrom": {"Al2": [4.62, 5.88, 1.1], "Al13": [11.86, 6.56, 3.44], "La30": [2.83, 5.13, 3.48], "La36": [4.26, 9.7, 1.35], "O45": [2.33, 9.2, 5.56], "O56": [5.03, 8.77, 3.88], "O59": [3.64, 7.12, 1.94], "O63": [11.36, 6.97, 5.2], "O75": [2.19, 9.76, 2.69], "O77": [0.95, 5.23, 6.5], "O86": [10.22, 5.65, 3.05], "O89": [6.29, 7.44, 6.15], "O90": [1.44, 7.16, 4.22], "O93": [5.66, 5.05, 7.53], "O95": [3.35, 4.69, 0.65], "O98": [7.93, 7.09, 10.49], "O99": [1.05, 7.76, 7.26], "Zr105": [3.08, 8.33, 3.78]}}, {"charge": "−1", "unpaired_electrons": 0, "carriers": "on or beside the defect", "lowest_of_the_charges_tried_at_fermi_levels": "above 4.97 eV", "formation_energy_in_r2scan_ev": 5.66, "correction_included_in_hse06_ev": -0.06, "bonds_of_the_added_Zr": "O at 1.98, O at 2.04, O at 2.06, O at 2.18, O at 2.37 Å", "other_minima": [{"uncorrected_energy_over_this_in_hse06_ev": -0.23, "unpaired_electrons": 2, "carriers": "some trapped elsewhere in the film"}], "unpaired_electrons_tried_in_either_method": [0, 2], "starts": {"HSE06": 2, "r²SCAN": 13}, "largest_force_ev_per_angstrom": 0.036, "relaxed_positions_of_atoms_that_moved_over_0.15_angstrom": {"Al7": [9.41, 5.47, 4.62], "Al13": [11.82, 6.61, 3.42], "La21": [2.39, 0.84, 4.11], "La23": [2.54, 2.1, 0.38], "La34": [6.62, 6.84, 3.97], "La36": [4.23, 9.87, 1.35], "O45": [2.36, 9.17, 5.56], "O52": [6.16, 10.79, 2.48], "O56": [5.17, 8.6, 3.81], "O59": [3.58, 6.94, 2.06], "O63": [11.36, 6.93, 5.21], "O65": [7.95, 4.51, 4.43], "O75": [2.07, 9.6, 2.49], "O78": [2.61, 10.73, -0.12], "O85": [10.9, 6.16, 8.0], "O86": [10.18, 5.63, 3.04], "O89": [6.32, 7.44, 6.18], "O90": [1.35, 7.36, 4.08], "O94": [4.01, 1.27, 2.19], "Zr105": [3.19, 8.5, 3.8]}}]}